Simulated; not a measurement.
{"subject": "A step of wet etching: the Si–Sn bond of SiH₃–SnH₃, attacked in water by H₂O₂, as an oxidant, with 3 further water molecules", "context": "The cluster is a free molecule that stands for one site of SiGeSn, with no lattice to hold it. The etchant is met in peroxide baths. Clusters and etchants are crossed systematically, so this needn't be a workable etch, and one step's rate isn't a film's etch rate.", "cluster_smiles": "[SiH3:1][SnH3:2]", "etchant_smiles": "[OH:3][OH:4]", "numbered_atoms": "1 is the centre, 2 leaves it, and 3 or an atom like it attacks, and parts from 4. Protons on N, O, S and halogens are free to move, so the names are of the starting forms.", "total_charge": 0, "method": {"search": "A learned potential (OrbMol-v2), with a correction for the solvent that we fitted to DFT, searched at random for the complexes, intermediates and saddles, with protons passing directly or by way of the other molecules. It kept only paths on which the named etchant breaks the named bond, though a water may bind the centre too, and which leave the cluster's other bonds whole. So an attack by another of the molecules, on another bond or on a capping group may be faster. Most of that search ran on a quicker network that we taught to copy the potential, which then refined the lowest. A further search sought only a 1,2-shift, in which the oxidant's O binds one end of the bond, and the other end moves on to it as the oxidant splits. All structures are closed shells, so no path by way of radicals, or of the solid's own electrons and holes, was searched.", "structures_and_vibrations": "B3LYP-D4 in PySCF, in a C-PCM continuum of water with SMD's radii (but at least 2 Å for metals), then converged the lowest candidates, followed each saddle downhill to both its ends by relaxations in short steps, and gave the vibrations, by differences of its forces. Its basis is def2-SVP on H to F, and def2-TZVP on heavier atoms without the main groups' f functions, with diffuse functions on N, chalcogens and halogens. Every structure, vibration and energy here is from DFT or beyond. ", "energies": "Final energies are single points by PySCF, in the def2-TZVPD basis with density fitting, in SMD's continuum of water at 25 °C, with SMD18's radii for Br and I and at least 2 Å for each metal. Elements past Kr have def2's scalar-relativistic core potentials, and there is no other relativity, no spin–orbit coupling and no counterpoise correction. The second continuum is C-PCM, with 1.2 times the van der Waals radii (1.32 Å for H, and at least 2.4 Å for metals) and no surface tensions. The values in a vacuum are on the same structures. There most ions with two or more negative charges don't bind their last electrons, which only the basis holds in. CCSD(T) is a composite estimate of its basis limit in a vacuum, with ωB97M-V's solvation energy added: Hartree–Fock in quadruple zeta, MP2's correlation extrapolated from triple and quadruple zeta (both by PySCF), and Psi4's DLPNO-CCSD(T) less its local MP2 in triple zeta, with its normal cut-offs, but for a tight one on pairs and looser ones on triples. The bases are jun-cc-pV(n+d)Z for H, B to F and Al to Cl, cc-pwCVnZ for the d block, and aug-cc-pwCVnZ less its highest diffuse shell for the heavier p block, with core potentials from Cu on. The d block's outer cores and the heavier p block's d shells are correlated, and other cores are frozen. On 14 small reactions of ours, the local approximation was 0.014 eV (0.6% of their mean size) from canonical CCSD(T) on average, and at most 0.04 eV (3%), and bound every complex a little too weakly.", "charges_and_bond_orders": "Charges, Wiberg's bond orders (both in intrinsic atomic orbitals) and frontier levels are ωB97M-V's in SMD. Atoms are numbered by their lines in that point's own structure, and angles are in degrees.", "free_energies": "A free energy adds to each method's energy the zero-point and thermal terms of a rigid rotor and harmonic oscillator, with Grimme's free-rotor entropy for soft modes, at 1 mol/L. Each state is the lowest arrangement that was found for it, with no symmetry number or entropy of conformers, so values are for one bond. Changes of conformer and of hydrogen bonds, the moves of protons away from an intermediate's centre or within the reactants' and products' complexes, and a metal's uptake of water are all taken to be fast.", "barriers_and_rates": "The barrier is the largest rise in free energy along the path, from the separate reactants, their complex, or any intermediate that is reached before that rise's top. B3LYP-D4, with estimated thermal terms, judges which minima off the path are so reached. But where such a minimum seemed deep enough to raise the barrier, and its way in lay within about 30 kJ/mol of that top, ωB97M-V at 25 °C settles it for all methods. Every method's barrier is along the path that is lowest by ωB97M-V, which needn't be its own lowest. Rates are Eyring's, with no tunnelling or recrossing. The continuum is that of pure water at 25 °C at every temperature, which is a rough stand-in for a hot or concentrated bath, and its own entropy is counted in the energy. Bringing molecules together costs a gas's entropy here, so a barrier from the separate reactants probably grows too fast with temperature, by roughly 15 kJ/mol in 100 K, and these rates give no reliable activation energy."}, "known_errors": "These calculations missed their check against measurements, in every method. On 31 measured rates of molecules in water, ωB97M-V's barriers are 13 kJ/mol (17%) off on average, which is over a hundredfold in rate. It orders 49 of 53 clearly different pairs of molecules' rates rightly, but its differences are about as far off as the measured ones are large. Against 19 etch rates of Si, Ge and their compounds, each taken as one site's barrier, it's 27 kJ/mol (30%) off, and orders only 16 of 21 clear pairs rightly, so it doesn't predict selectivities. Its 22 activation energies are 30 kJ/mol (51%) too low on average. No molecule tested an oxidation, fluoride's attack on Si, or any bond of Si or Ge but Si–O, and nothing tested HfO₂, ZrO₂, a low-k film or any III–V compound but AlN. In our oxidations by peroxides, ωB97M-V is on average 14 kJ/mol (about 12% of the barrier) above CCSD(T) at 100 highest saddles whose O–O is over 1.7 Å, by up to 49, but on average level with it at 292 shorter ones. So a barrier with a long O–O is probably too high, and its choice between two mechanisms with unlike O–O lengths is unreliable. The products' complex is the lowest oxidised form that was found, which may lie further steps beyond the last saddle. In our own tests, three new searches in place of the one, with an earlier and less thorough way of following them up, moved 102 barriers by 4 kJ/mol (6%) on average, 13 of them by over 10, and by at most 26. Converging and vibrating the structures again in a triple-zeta basis on every atom moved 21 smaller cases' barriers by 1.2 kJ/mol (1.4%) on average, and by at most 4. The forces leave out the grid's response. Adding it, on a finer grid, moved 34 structures' free energies by 0.3 kJ/mol on average (0.4% of a typical barrier), and by at most 3.", "separate_reactants": {"about": "The zero of every level is the cluster alone at 1 mol/L, and the etchant together with its waters at 1 mol/L, each in the continuum.", "cluster": {"centre": "Si1", "centre's_charge": 0.31, "centre's_neighbours": [{"atoms": "Si1–Sn2", "group": "SnH₃, which leaves", "length_ang": 2.578, "bond_order": 0.99, "charge": 0.55}, {"atoms": "Si1–H3", "group": "H", "length_ang": 1.486, "bond_order": 0.97, "charge": -0.13, "angle_from_the_leaving_atom": 110}, {"atoms": "Si1–H4", "group": "H", "length_ang": 1.486, "bond_order": 0.97, "charge": -0.13, "angle_from_the_leaving_atom": 110}, {"atoms": "Si1–H5", "group": "H", "length_ang": 1.486, "bond_order": 0.97, "charge": -0.13, "angle_from_the_leaving_atom": 110}], "highest_filled_eV": -9.664, "lowest_empty_eV": 0.976}, "etchant_with_its_waters": {"molecules": "H₂O₂ + 3 H₂O", "highest_filled_eV": -10.452}}, "mechanism": "oxidation in several steps", "lowest_path_found": [{"point": "the reactants' complex", "molecules": "SiSnH₆ + H₂O₂ + 3 H₂O", "free_energy_at_25_C_kJ_per_mol": {"ωB97M-V": 31.4, "PBE0-D3(BJ)": 29.2, "r²SCAN-D4": 31.0, "LC-ωPBE-D3(BJ)": 31.8, "CCSD(T)": 32.8, "ωB97M-V in C-PCM": 41.6}, "energy_without_thermal_terms_by_ωB97M-V_kJ_per_mol": -18.3, "centre": "Si1", "centre's_charge": 0.31, "centre's_neighbours": [{"atoms": "Si1–Sn2", "group": "SnH₃, which leaves", "length_ang": 2.579, "bond_order": 0.99, "charge": 0.54}, {"atoms": "Si1–H8", "group": "H", "length_ang": 1.484, "bond_order": 0.96, "charge": -0.13, "angle_from_the_leaving_atom": 111}, {"atoms": "Si1–H9", "group": "H", "length_ang": 1.485, "bond_order": 0.97, "charge": -0.13, "angle_from_the_leaving_atom": 111}, {"atoms": "Si1–H10", "group": "H", "length_ang": 1.487, "bond_order": 0.96, "charge": -0.13, "angle_from_the_leaving_atom": 110}]}, {"point": "saddle 1", "what": "Between the two ends of its descents, Si1–O5 forms, Si1–Sn2 breaks and H17 moves from O5 to O7.", "unstable_mode_per_cm": "519i", "that_mode_mostly_changes": ["O5–H17", "O7–H17"], "free_energy_at_25_C_kJ_per_mol": {"ωB97M-V": 99.1, "PBE0-D3(BJ)": 93.4, "r²SCAN-D4": 88.0, "LC-ωPBE-D3(BJ)": 112.6, "CCSD(T)": 111.4, "ωB97M-V in C-PCM": 100.7}, "energy_without_thermal_terms_by_ωB97M-V_kJ_per_mol": 58.2, "centre": "Si1", "centre's_charge": 0.84, "centre's_neighbours": [{"atoms": "Si1–Sn2", "group": "SnH₃, which leaves", "length_ang": 3.168, "bond_order": 0.4, "charge": -0.01}, {"atoms": "Si1–O5", "group": "OH", "length_ang": 1.783, "bond_order": 0.5, "charge": -0.78, "hydrogen_bonds_accepted": 1, "angle_from_the_leaving_atom": 175}, {"atoms": "Si1–H8", "group": "H", "length_ang": 1.472, "bond_order": 0.93, "charge": -0.15, "angle_from_the_leaving_atom": 84}, {"atoms": "Si1–H9", "group": "H", "length_ang": 1.469, "bond_order": 0.93, "charge": -0.15, "angle_from_the_leaving_atom": 79}, {"atoms": "Si1–H10", "group": "H", "length_ang": 1.473, "bond_order": 0.92, "charge": -0.17, "angle_from_the_leaving_atom": 78}], "other_changing_bonds": [{"atoms": "O5–H17", "length_ang": 1.22, "bond_order": 0.4}, {"atoms": "O7–H17", "length_ang": 1.193, "bond_order": 0.43}]}, {"point": "intermediate 1", "what": "an intermediate with the bond broken and a new group on the centre", "molecules": "SiH₄O + H₂O₂ + SnH₃⁻ + H₃O⁺ + H₂O", "free_energy_at_25_C_kJ_per_mol": {"ωB97M-V": 81.6, "PBE0-D3(BJ)": 73.4, "r²SCAN-D4": 61.0, "LC-ωPBE-D3(BJ)": 104.6, "CCSD(T)": 91.3, "ωB97M-V in C-PCM": 91.5}, "energy_without_thermal_terms_by_ωB97M-V_kJ_per_mol": 32.9, "centre": "Si1", "centre's_charge": 1.04, "centre's_neighbours": [{"atoms": "Si1–Sn2", "group": "SnH₃, which leaves", "length_ang": 6.703, "bond_order": 0, "charge": -0.01}, {"atoms": "Si1–O5", "group": "OH", "length_ang": 1.666, "bond_order": 0.73, "charge": -0.87, "hydrogen_bonds_accepted": 1, "angle_from_the_leaving_atom": 11}, {"atoms": "Si1–H8", "group": "H", "length_ang": 1.483, "bond_order": 0.92, "charge": -0.18, "angle_from_the_leaving_atom": 114}, {"atoms": "Si1–H9", "group": "H", "length_ang": 1.479, "bond_order": 0.94, "charge": -0.17, "angle_from_the_leaving_atom": 112}, {"atoms": "Si1–H10", "group": "H", "length_ang": 1.483, "bond_order": 0.91, "charge": -0.18, "angle_from_the_leaving_atom": 100}], "imaginary_modes_counted_as_real_per_cm": ["2i"]}, {"point": "saddle 2", "what": "Between the two ends of its descents, Sn2–O3 forms, O3–O4 breaks, H18 moves from O6 to O7 and H20 moves from O7 to O4.", "unstable_mode_per_cm": "525i", "that_mode_mostly_changes": ["O3–O4", "Sn2–O3"], "free_energy_at_25_C_kJ_per_mol": {"ωB97M-V": 120.3, "PBE0-D3(BJ)": 109.0, "r²SCAN-D4": 75.8, "LC-ωPBE-D3(BJ)": 150.5, "CCSD(T)": 121.4, "ωB97M-V in C-PCM": 121.7}, "energy_without_thermal_terms_by_ωB97M-V_kJ_per_mol": 80.7, "centre": "Si1", "centre's_charge": 1.02, "centre's_neighbours": [{"atoms": "Si1–Sn2", "group": "SnH₃, which leaves", "length_ang": 3.969, "bond_order": 0.03, "charge": -0.16}, {"atoms": "Si1–O5", "group": "OH", "length_ang": 1.668, "bond_order": 0.72, "charge": -0.86, "hydrogen_bonds_accepted": 1, "angle_from_the_leaving_atom": 76}, {"atoms": "Si1–H8", "group": "H", "length_ang": 1.48, "bond_order": 0.93, "charge": -0.16, "angle_from_the_leaving_atom": 166}, {"atoms": "Si1–H9", "group": "H", "length_ang": 1.482, "bond_order": 0.9, "charge": -0.18, "angle_from_the_leaving_atom": 58}, {"atoms": "Si1–H10", "group": "H", "length_ang": 1.481, "bond_order": 0.92, "charge": -0.17, "angle_from_the_leaving_atom": 82}], "other_changing_bonds": [{"atoms": "Sn2–O3", "length_ang": 2.938, "bond_order": 0.14}, {"atoms": "O3–O4", "length_ang": 1.598, "bond_order": 0.87}, {"atoms": "O6–H18", "length_ang": 1.083, "bond_order": 0.56}, {"atoms": "O7–H18", "length_ang": 1.385, "bond_order": 0.28}]}, {"point": "the products' complex", "molecules": "SiSnH₈O₂ + 3 H₂O", "free_energy_at_25_C_kJ_per_mol": {"ωB97M-V": -409.7, "PBE0-D3(BJ)": -387.7, "r²SCAN-D4": -404.9, "LC-ωPBE-D3(BJ)": -403.8, "CCSD(T)": -415.4, "ωB97M-V in C-PCM": -413.1}, "energy_without_thermal_terms_by_ωB97M-V_kJ_per_mol": -458.8, "centre": "Si1", "centre's_charge": 1.02, "centre's_neighbours": [{"atoms": "Si1–Sn2", "group": "SnH₃(O)(O), which leaves", "length_ang": 3.458, "bond_order": 0, "charge": 1.02}, {"atoms": "Si1–O3", "group": "O(Sn)", "length_ang": 1.627, "bond_order": 0.83, "charge": -1.04, "hydrogen_bonds_accepted": 1}, {"atoms": "Si1–H8", "group": "H", "length_ang": 1.491, "bond_order": 0.89, "charge": -0.2}, {"atoms": "Si1–H9", "group": "H", "length_ang": 1.489, "bond_order": 0.91, "charge": -0.18}, {"atoms": "Si1–H10", "group": "H", "length_ang": 1.491, "bond_order": 0.89, "charge": -0.21}], "imaginary_modes_counted_as_real_per_cm": ["32i"]}], "barrier": {"at_25_C_kJ_per_mol": {"ωB97M-V": 120.3, "PBE0-D3(BJ)": 109.0, "r²SCAN-D4": 88.0, "LC-ωPBE-D3(BJ)": 150.5, "CCSD(T)": 121.4, "ωB97M-V in C-PCM": 121.7}, "range_over_the_methods_kJ_per_mol": 62.5, "that_range_as_percent_of_ωB97M-V's_barrier": 52, "by_ωB97M-V_it_runs": "from the separate reactants to saddle 2", "its_parts_by_ωB97M-V_kJ_per_mol": {"energy_in_a_vacuum": 115.2, "the_continuum": -34.5, "zero_point_energy": -5.5, "thermal_enthalpy": -0.7, "minus_T_times_entropy": 45.7}, "the_same_rise_by_the_structures'_B3LYP-D4_kJ_per_mol": 100.8}, "rates": [{"celsius": 25, "barrier_by_ωB97M-V_kJ_per_mol": 120.3, "log10_of_the_rate_per_second_with_1_mol_per_L_of_etchant": {"ωB97M-V": -8.3, "PBE0-D3(BJ)": -6.3, "r²SCAN-D4": -2.6, "LC-ωPBE-D3(BJ)": -13.6, "CCSD(T)": -8.5, "ωB97M-V in C-PCM": -8.5}, "log10_of_the_dilute_rate_constant_from_the_separate_reactants_by_ωB97M-V_L_per_mol_s": -8.3}, {"celsius": 80, "barrier_by_ωB97M-V_kJ_per_mol": 129.6, "log10_of_the_rate_per_second_with_1_mol_per_L_of_etchant": {"ωB97M-V": -6.3, "PBE0-D3(BJ)": -4.6, "r²SCAN-D4": -1.5, "LC-ωPBE-D3(BJ)": -10.8, "CCSD(T)": -6.5, "ωB97M-V in C-PCM": -6.5}}], "another_path": {"mechanism": "oxidation in one step", "points": ["the reactants' complex", {"point": "saddle 3", "what": "Between the two ends of its descents, Si1–O4 forms, Sn2–O4 forms, Si1–Sn2 breaks and O3–O4 breaks.", "unstable_mode_per_cm": "95i", "that_mode_mostly_changes": ["Si1–O4"], "free_energy_at_25_C_kJ_per_mol": {"ωB97M-V": 121.3, "PBE0-D3(BJ)": 120.1, "r²SCAN-D4": 110.4, "LC-ωPBE-D3(BJ)": 127.0, "CCSD(T)": 132.7, "ωB97M-V in C-PCM": 124.1}, "energy_without_thermal_terms_by_ωB97M-V_kJ_per_mol": 72.7, "centre": "Si1", "centre's_charge": 0.39, "centre's_neighbours": [{"atoms": "Si1–Sn2", "group": "SnH₃, which leaves", "length_ang": 2.585, "bond_order": 0.95, "charge": 0.49}, {"atoms": "Si1–O4", "group": "O(O)", "length_ang": 2.302, "bond_order": 0.17, "charge": -0.57, "hydrogen_bonds_accepted": 1, "angle_from_the_leaving_atom": 77}, {"atoms": "Si1–H8", "group": "H", "length_ang": 1.52, "bond_order": 0.86, "charge": -0.22, "angle_from_the_leaving_atom": 100}, {"atoms": "Si1–H9", "group": "H", "length_ang": 1.484, "bond_order": 0.94, "charge": -0.15, "angle_from_the_leaving_atom": 117}, {"atoms": "Si1–H10", "group": "H", "length_ang": 1.485, "bond_order": 0.94, "charge": -0.15, "angle_from_the_leaving_atom": 119}], "other_changing_bonds": [{"atoms": "Sn2–O4", "length_ang": 3.042, "bond_order": 0.04}, {"atoms": "O3–O4", "length_ang": 1.469, "bond_order": 0.95}], "other_imaginary_modes_counted_as_real_per_cm": ["33i"]}, "the products' complex"], "barrier_at_25_C_kJ_per_mol": {"ωB97M-V": 121.3, "PBE0-D3(BJ)": 120.1, "r²SCAN-D4": 110.4, "LC-ωPBE-D3(BJ)": 127.0, "CCSD(T)": 132.7, "ωB97M-V in C-PCM": 124.1}}, "a_third_path": {"mechanism": "oxidation in several steps", "points": ["the reactants' complex", {"point": "saddle 4", "what": "Between the two ends of its descents, Si1–O4 forms, Si1–Sn2 breaks, H15 moves from O4 to O7 and H21 moves from O7 to O6.", "unstable_mode_per_cm": "261i", "that_mode_mostly_changes": ["O7–H21", "O6–H21"], "free_energy_at_25_C_kJ_per_mol": {"ωB97M-V": 88.4, "PBE0-D3(BJ)": 85.1, "r²SCAN-D4": 75.0, "LC-ωPBE-D3(BJ)": 105.7, "CCSD(T)": 100.3, "ωB97M-V in C-PCM": 92.2}, "energy_without_thermal_terms_by_ωB97M-V_kJ_per_mol": 50.7, "centre": "Si1", "centre's_charge": 0.88, "centre's_neighbours": [{"atoms": "Si1–Sn2", "group": "SnH₃, which leaves", "length_ang": 3.321, "bond_order": 0.31, "charge": -0.1}, {"atoms": "Si1–O4", "group": "O(O)", "length_ang": 1.745, "bond_order": 0.56, "charge": -0.53, "hydrogen_bonds_accepted": 1, "angle_from_the_leaving_atom": 175}, {"atoms": "Si1–H8", "group": "H", "length_ang": 1.473, "bond_order": 0.92, "charge": -0.16, "angle_from_the_leaving_atom": 80}, {"atoms": "Si1–H9", "group": "H", "length_ang": 1.474, "bond_order": 0.92, "charge": -0.15, "angle_from_the_leaving_atom": 78}, {"atoms": "Si1–H10", "group": "H", "length_ang": 1.475, "bond_order": 0.92, "charge": -0.17, "angle_from_the_leaving_atom": 78}], "other_changing_bonds": [{"atoms": "O4–H15", "length_ang": 1.631, "bond_order": 0.13}, {"atoms": "O6–H21", "length_ang": 1.163, "bond_order": 0.46}, {"atoms": "O7–H21", "length_ang": 1.257, "bond_order": 0.37}], "other_imaginary_modes_counted_as_real_per_cm": ["21i"]}, {"point": "intermediate 2", "what": "an intermediate with the bond broken and a new group on the centre", "molecules": "SiH₄O₂ + SnH₃⁻ + H₃O⁺ + 2 H₂O", "free_energy_at_25_C_kJ_per_mol": {"ωB97M-V": 81.1, "PBE0-D3(BJ)": 76.9, "r²SCAN-D4": 67.0, "LC-ωPBE-D3(BJ)": 100.8, "CCSD(T)": 90.9, "ωB97M-V in C-PCM": 85.5}, "energy_without_thermal_terms_by_ωB97M-V_kJ_per_mol": 32.4, "centre": "Si1", "centre's_charge": 1.02, "centre's_neighbours": [{"atoms": "Si1–Sn2", "group": "SnH₃, which leaves", "length_ang": 4.826, "bond_order": 0, "charge": -0.12}, {"atoms": "Si1–O3", "group": "O(O)", "length_ang": 1.702, "bond_order": 0.66, "charge": -0.52, "hydrogen_bonds_accepted": 1, "angle_from_the_leaving_atom": 50}, {"atoms": "Si1–H8", "group": "H", "length_ang": 1.477, "bond_order": 0.92, "charge": -0.16, "angle_from_the_leaving_atom": 60}, {"atoms": "Si1–H9", "group": "H", "length_ang": 1.478, "bond_order": 0.93, "charge": -0.16, "angle_from_the_leaving_atom": 129}, {"atoms": "Si1–H10", "group": "H", "length_ang": 1.478, "bond_order": 0.93, "charge": -0.15, "angle_from_the_leaving_atom": 117}]}, {"point": "saddle 5", "what": "Between the two ends of its descents, Sn2–O4 forms, O3–O4 breaks, H15 moves from O7 to O3 and H20 moves from O6 to O7.", "unstable_mode_per_cm": "174i", "that_mode_mostly_changes": ["Sn2–O4", "O3–O4"], "free_energy_at_25_C_kJ_per_mol": {"ωB97M-V": 124.7, "PBE0-D3(BJ)": 116.0, "r²SCAN-D4": 91.8, "LC-ωPBE-D3(BJ)": 151.8, "CCSD(T)": 128.8, "ωB97M-V in C-PCM": 130.7}, "energy_without_thermal_terms_by_ωB97M-V_kJ_per_mol": 75.6, "centre": "Si1", "centre's_charge": 0.9, "centre's_neighbours": [{"atoms": "Si1–Sn2", "group": "SnH₃, which leaves", "length_ang": 3.275, "bond_order": 0.24, "charge": -0.04}, {"atoms": "Si1–O4", "group": "O(O)", "length_ang": 1.73, "bond_order": 0.62, "charge": -0.53, "hydrogen_bonds_accepted": 1, "angle_from_the_leaving_atom": 69}, {"atoms": "Si1–H8", "group": "H", "length_ang": 1.487, "bond_order": 0.87, "charge": -0.18, "angle_from_the_leaving_atom": 169}, {"atoms": "Si1–H9", "group": "H", "length_ang": 1.477, "bond_order": 0.92, "charge": -0.16, "angle_from_the_leaving_atom": 81}, {"atoms": "Si1–H10", "group": "H", "length_ang": 1.478, "bond_order": 0.91, "charge": -0.17, "angle_from_the_leaving_atom": 76}], "other_changing_bonds": [{"atoms": "Sn2–O4", "length_ang": 3.1, "bond_order": 0.08}, {"atoms": "O3–O4", "length_ang": 1.546, "bond_order": 0.92}, {"atoms": "O6–H20", "length_ang": 1.027, "bond_order": 0.65}, {"atoms": "O7–H20", "length_ang": 1.553, "bond_order": 0.18}]}, "the products' complex"], "barrier_at_25_C_kJ_per_mol": {"ωB97M-V": 124.7, "PBE0-D3(BJ)": 116.0, "r²SCAN-D4": 91.8, "LC-ωPBE-D3(BJ)": 151.8, "CCSD(T)": 128.8, "ωB97M-V in C-PCM": 130.7}}, "net_reaction": {"about": "That bond's reaction with the neutral reagent, between separate molecules in the continuum with no explicit water, each at 1 mol/L but for water, which is pure. The path's own products may differ from these, as by taking up water. Against eight measured equilibria, ωB97M-V's net reactions are 28 kJ/mol (109%) too favourable for the four in which HF replaces a borate's OH, and 6 (47%) off on average for the rest.", "smiles": "OO + [SiH3][SnH3] >> O + [SiH3][O][SnH3]", "free_energy_at_25_C_kJ_per_mol": {"ωB97M-V": -420.9, "PBE0-D3(BJ)": -398.8, "r²SCAN-D4": -412.9, "LC-ωPBE-D3(BJ)": -415.6, "CCSD(T)": -433.1, "ωB97M-V in C-PCM": -414.0}, "energy_without_thermal_terms_by_ωB97M-V_kJ_per_mol": -434.2}, "other_saddles_or_held_points": {"about": "These are the structures' own B3LYP-D4 energies, with no thermal terms, above the reactants' complex. None is on the paths above.", "list": [{"between": ["intermediate 2", "an intermediate with the bond broken and a new group on the centre"], "is_a_saddle": false, "energy_kJ_per_mol": 75.6, "changing_bonds_ang": ["Si–O 3.37"]}, {"between": ["intermediate 1", "an intermediate with the bond broken and a new group on the centre"], "is_a_saddle": true, "energy_kJ_per_mol": 80.8, "changing_bonds_ang": ["Si–O 2.55", "O–H 1.18", "O–H 1.24"]}, {"between": ["the products' complex", "intermediate 2"], "is_a_saddle": true, "energy_kJ_per_mol": 81.2, "changing_bonds_ang": ["Sn–O 2.96", "O–O 1.61"]}, {"between": ["an intermediate with the bond broken and a new group on the centre", "an intermediate with the bond broken and a new group on the centre"], "is_a_saddle": true, "energy_kJ_per_mol": 82.5, "changing_bonds_ang": ["O–H 1.23", "O–H 1.19"]}, {"between": ["the reactants' complex", "an adduct"], "is_a_saddle": true, "energy_kJ_per_mol": 83.9, "changing_bonds_ang": ["Si–Sn 2.78", "Si–O 1.79", "O–H 1.56"]}, {"between": ["the products' complex", "an adduct"], "is_a_saddle": true, "energy_kJ_per_mol": 85.5, "changing_bonds_ang": ["Si–Sn 2.72", "Si–O 1.81", "Sn–O 2.75", "O–O 1.61", "O–H 1.44", "O–H 1.06"]}, {"between": ["the reactants' complex", "the products' complex"], "is_a_saddle": true, "energy_kJ_per_mol": 86.1, "changing_bonds_ang": ["Si–Sn 2.78", "Si–O 1.79", "Sn–O 2.88", "O–O 1.55", "O–H 1.83", "O–H 1.02", "O–H 1.56"]}]}, "starts_in_the_search": 19775, "series": ["MH₃–M′H₃, in which what changes is the elements M and M′", "SiH₃–SnH₃ with each etchant"], "structures_ang": {"the separate cluster": ["Si -0.126 -1.094 -0.735", "Sn 0.119 1.036 0.696", "H -1.520 -1.230 -1.232", "H 0.788 -1.042 -1.906", "H 0.206 -2.301 0.067", "H -0.261 2.438 -0.220", "H 1.726 1.204 1.277", "H -0.932 0.989 2.053"], "the reactants' complex": ["Si -0.214 -0.438 -2.737", "Sn -2.103 0.439 -1.216", "O 2.348 1.742 0.890", "O 2.038 1.023 -0.324", "O -0.427 -1.105 2.021", "O 1.968 -1.481 0.682", "O -0.067 1.655 2.081", "H 0.723 -1.301 -1.975", "H 0.544 0.692 -3.331", "H -0.799 -1.243 -3.842", "H -2.533 -0.724 -0.024", "H -3.518 0.776 -2.130", "H -1.660 1.885 -0.404", "H 1.462 1.773 1.350", "H 2.052 0.073 -0.019", "H -1.204 -1.257 1.454", "H -0.609 -1.593 2.840", "H 1.835 -2.126 -0.029", "H 1.107 -1.448 1.160", "H -0.231 0.684 2.125", "H -0.713 1.973 1.429"], "saddle 1": ["Si 1.661 -0.026 -0.596", "Sn 0.194 1.614 -2.876", "O -1.515 0.258 1.619", "O -1.327 -1.103 2.045", "O 2.395 -0.885 0.782", "O -2.559 -0.127 -0.792", "O 1.185 -1.219 2.844", "H 2.844 0.113 -1.460", "H 1.204 1.145 0.165", "H 0.636 -0.987 -1.038", "H -1.591 1.573 -2.603", "H 0.204 3.383 -3.135", "H 0.026 1.238 -4.616", "H -1.918 0.135 0.709", "H -2.026 -1.230 2.713", "H 2.936 -1.672 0.595", "H 1.796 -1.047 1.833", "H -2.200 0.499 -1.460", "H -3.520 0.006 -0.816", "H 0.206 -1.178 2.624", "H 1.369 -0.490 3.462"], "intermediate 1": ["Si 2.540 -0.089 -2.125", "Sn -3.041 -0.496 1.564", "O -1.673 -1.135 -1.856", "O -0.695 -1.869 -1.101", "O 1.345 -0.171 -0.966", "O 0.014 1.623 0.272", "O 0.409 1.410 2.766", "H 3.393 -1.300 -2.066", "H 3.331 1.118 -1.800", "H 1.949 0.029 -3.480", "H -1.787 0.005 2.776", "H -2.241 0.536 0.258", "H -1.978 -1.901 1.079", "H -1.839 -0.343 -1.294", "H -1.136 -1.989 -0.209", "H 0.641 -0.878 -1.018", "H -0.912 1.228 0.234", "H 0.269 1.572 1.279", "H 0.609 0.957 -0.233", "H 1.178 0.862 2.997", "H -0.376 0.832 2.924"], "saddle 2": ["Si 2.335 1.084 -0.069", "Sn 0.355 -0.058 3.176", "O -0.595 -1.318 0.697", "O -1.059 -2.253 -0.512", "O 0.884 0.502 -0.651", "O -0.741 1.273 -2.440", "O -2.283 -0.646 -2.301", "H 2.932 1.828 -1.201", "H 2.126 1.994 1.081", "H 3.213 -0.038 0.338", "H -0.463 -0.694 4.630", "H -0.356 1.572 3.310", "H 1.866 0.370 4.029", "H 0.053 -1.892 1.160", "H -1.760 -2.761 -0.062", "H 0.363 -0.147 -0.102", "H -0.040 1.042 -1.721", "H -1.449 0.454 -2.420", "H -1.198 2.085 -2.158", "H -1.851 -1.263 -1.646", "H -2.334 -1.136 -3.137"], "the products' complex": ["Si 3.589 0.316 -0.027", "Sn 0.377 -0.102 1.182", "O 2.003 -0.011 -0.176", "O 0.625 -0.063 -2.478", "O -1.701 -0.303 2.587", "O -2.052 0.164 -1.846", "O -3.424 -0.185 0.515", "H 4.268 -0.629 0.905", "H 4.250 0.207 -1.356", "H 3.833 1.693 0.493", "H 1.248 -0.223 2.639", "H -0.280 -1.515 0.511", "H -0.272 1.412 0.765", "H -2.411 -0.256 1.891", "H 1.205 -0.064 -1.669", "H -1.842 0.472 3.155", "H -3.933 -0.999 0.384", "H -2.302 1.013 -2.239", "H -1.082 0.076 -2.024", "H 0.786 -0.918 -2.905", "H -2.886 -0.083 -0.310"], "saddle 3": ["Si -0.789 -0.757 -2.002", "Sn 1.615 -1.703 -1.910", "O -1.207 0.244 0.935", "O -0.068 -0.160 0.100", "O -1.015 -1.215 3.016", "O 1.342 2.121 -0.186", "O -0.735 2.673 1.428", "H -1.184 -1.200 -3.401", "H -1.823 -1.453 -1.196", "H -0.969 0.711 -2.131", "H 1.681 -3.195 -1.049", "H 2.795 -0.683 -1.182", "H 2.211 -2.051 -3.494", "H -1.132 -0.339 1.783", "H 0.094 2.720 0.882", "H -0.085 -1.344 3.266", "H -1.045 1.247 1.204", "H 1.247 2.429 -1.099", "H 0.879 1.235 -0.159", "H -0.458 2.831 2.345", "H -1.356 -2.110 2.849"], "saddle 4": ["Si 1.127 -1.010 0.438", "Sn 0.890 -4.160 1.462", "O 1.192 1.590 0.793", "O 1.227 0.588 -0.255", "O -1.510 2.090 0.860", "O -1.804 2.518 -1.714", "O 0.299 1.612 -2.494", "H 2.311 -1.095 1.311", "H 1.184 -1.743 -0.840", "H -0.164 -1.003 1.151", "H 2.070 -5.457 1.068", "H 0.752 -4.690 3.173", "H -0.507 -5.169 0.953", "H 0.226 1.810 0.844", "H 0.715 1.214 -1.671", "H -1.974 1.304 1.195", "H -1.785 2.818 1.441", "H -1.790 2.364 -0.718", "H -2.547 2.005 -2.077", "H 0.892 2.321 -2.794", "H -0.802 2.094 -2.126"], "intermediate 2": ["Si 1.792 -1.121 2.502", "Sn -1.848 1.402 0.585", "O 0.759 -1.494 1.202", "O -0.591 -1.642 1.714", "O -1.494 -0.896 -2.379", "O 1.465 1.626 -1.317", "O 0.846 -0.844 -1.365", "H 1.380 0.161 3.109", "H 1.737 -2.219 3.489", "H 3.106 -1.031 1.831", "H -3.014 2.702 0.967", "H -0.635 2.589 -0.039", "H -2.541 1.180 -1.073", "H -1.972 -0.168 -1.920", "H -1.009 -0.761 1.466", "H -1.990 -1.702 -2.161", "H 1.502 2.027 -2.201", "H 0.703 2.061 -0.868", "H 0.796 -1.116 -0.402", "H 1.114 0.156 -1.377", "H -0.106 -0.908 -1.764"], "saddle 5": ["Si 1.994 0.487 0.679", "Sn 0.131 -1.924 1.881", "O 0.299 2.539 0.646", "O 0.382 1.033 0.986", "O -1.182 -1.975 -1.660", "O -1.603 0.311 -0.624", "O -0.898 2.418 -1.880", "H 2.601 1.706 0.082", "H 2.765 0.169 1.899", "H 2.095 -0.574 -0.345", "H 1.088 -3.103 2.819", "H -1.380 -2.179 2.789", "H -0.288 -3.107 0.588", "H -0.370 2.794 1.307", "H -0.371 2.656 -1.083", "H -0.468 -1.962 -2.318", "H -0.818 -2.486 -0.901", "H -1.421 -0.599 -1.086", "H -0.902 0.432 0.086", "H -1.406 1.080 -1.275", "H -0.248 2.282 -2.589"]}, "run_times": ["search by a learned potential (OrbMol-v2) plus a model of solvation, 3 runs (13 to 21 atoms): 121 to 1,005 s each on 16 vCPUs (AMD EPYC, Intel Xeon).", "convergence of saddles, with the descents to their ends, by B3LYP-D4 in C-PCM water, in PySCF, 12 runs (21 atoms): 127 to 986 s each on 8 vCPUs (AMD EPYC).", "relaxation of the lowest candidates by B3LYP-D4 in C-PCM water, in PySCF, 4 runs (21 atoms): 206 to 411 s each on 8 vCPUs (AMD EPYC).", "search by a learned potential (OrbMol-v2) plus a model of solvation, 4 runs (21 atoms): 233 to 328 s each on 32 vCPUs (AMD EPYC, Intel Xeon).", "vibrations by B3LYP-D4 in C-PCM water, in PySCF, 10 runs (21 atoms): 269 to 556 s each on 16 vCPUs (AMD EPYC, Intel Xeon).", "def2-TZVPD single points in PySCF, in four functionals in SMD water, and in ωB97M-V also in C-PCM and a vacuum, 18 runs (3 to 21 atoms): 18 to 625 s each on 4 vCPUs (AMD EPYC, Intel Xeon).", "search by a learned potential (OrbMol-v2) plus a model of solvation, 4 runs (3 to 9 atoms): 10 to 125 s each on 4 vCPUs (AMD EPYC).", "relaxation of the lowest candidates by B3LYP-D4 in C-PCM water, in PySCF, 5 runs (3 to 13 atoms): 17 to 130 s each on 4 vCPUs (AMD EPYC).", "vibrations by B3LYP-D4 in C-PCM water, in PySCF, 5 runs (3 to 13 atoms): 7 to 184 s each on 4 vCPUs (AMD EPYC, Intel Xeon)."]}